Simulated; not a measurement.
{"material": "Pm-3m RuAl(100) on I4/m Ta₄N₅(001)", "family": "joints between two conductors", "design": {"substrate": "Ta4N5", "film": "RuAl", "fit": 1}, "method": "One abrupt interface between two stoichiometric slabs in vacuum, at 0 K, with the film strained to the substrate. Indices are on the axes of each space group's standard setting. Each crystal was relaxed beforehand in r²SCAN+rVV10 in VASP. The learned potential PET-MAD ranked its faces and endings, and with D3 chose the arrangement, and but for magnetic metals and some other magnets set the film's thinning and inner displacements and each slab's far face, which DFT holds as they are. r²SCAN+rVV10 in our DFT code (PAW, 480 eV, dipole correction) relaxed up to 6 Å on each side of the interface, and the same atoms of each slab alone, for up to three pairs of endings. The values are those of the pair with the highest work of separation less the cost of its two cuts, which is the potential's less what the bare slabs gain in DFT.", "check_against_measurements": {"summary": "The works were compared with published values for 30 pairs. The 6 pairs of solid elements, whose values rest on estimated surface energies, were 0.27 J/m² off (root mean square), but the 24 of a metal on a carbide, nitride or boride, mostly measured as liquid drops and then raised by 28% (the median by which the solid metals' calculated surface energies exceed their liquids' measured surface tensions), were 1.3 J/m² too high on average, and their differences hardly beat predicting none (1.15 against 1.26 J/m²). The work functions of 41 faces, nearly all of elements, were 0.31 eV off, and 0.11 eV too low on average. Works between other compounds, and the distance, are unchecked. About a fifth of the library was added after this comparison: most of its magnets, ordered alloys and semimetals, every crystal of over 24 atoms, and those with Pr, Nd or a noble gas.", "properties": {"work of separation": {"bar": "missed, with an error in a change of 1.18 J/m², against a bar of 0.45 and 1.44 for predicting no change", "least_change_taken_as_resolved": "1.45 J/m²"}, "contact potential": {"bar": "missed, with an error in a change of 0.41 eV, against a bar of 0.30 and 0.82 for predicting no change", "least_change_taken_as_resolved": "0.45 eV"}}}, "warnings": ["Nothing tests how far the two crystals would react in time, or whether this interface could be grown. Other faces, endings or oxygen contents can give very different values."], "substrate": {"formula": "Ta4N5", "space_group": "I4/m", "lattice_lengths_A": [6.849, 6.849, 4.263], "face": "(001)", "cells_in_the_ending": 1, "outer_planes_before_relaxing": "Ta₄N₅, Ta₄N₅ at 2.1 Å", "on_the_relaxed_bare_face": "each element's outermost atom lies at a depth of 0.0 Å for N and 0.4 Å for Ta", "bare_work_function_eV": 2.79}, "film": {"formula": "RuAl", "space_group": "Pm-3m", "lattice_lengths_A": [2.979, 2.979, 2.979], "face": "(100)", "cells_in_the_ending": 1, "outer_planes_before_relaxing": "Ru, Al at 1.5 Å, Ru at 3.0 Å", "on_the_relaxed_bare_face": "each element's outermost atom lies at a depth of 0.0 Å for Ru and 1.4 Å for Al", "note": "The lattice lengths are the unstrained crystal's, and the bare levels the strained film's.", "bare_work_function_eV": 4.35}, "fit": "5 cells of RuAl(100) on 1 of Ta₄N₅(001), with [02-1] along [100], in 46.9 Å² and 94 atoms; the film is strained by +2.8% and +2.8% in the plane and −2.2% along its normal", "values": {"work_of_separation_J_per_m2": 5.55, "shortest_distance_across_A": 2.08, "contact_potential_eV": 1.56}, "standard_errors": {}, "definitions": {"work_of_separation_J_per_m2": "The energy to part the interface into two relaxed slabs, with the film still strained.", "shortest_distance_across_A": "The shortest distance between an atom of the substrate and one of the film.", "contact_potential_eV": "The film's work function less the substrate's, on the bare faces that join."}, "search": ["the learned potential PET-MAD, with D3's dispersion, relaxed 32 placings of 2 pairs of endings, and has a work of separation of 5.64 J/m² for this one", "Ta₄N₅ ends, before relaxing and in one cell of its face, in Ta₄N₅, Ta₄N₅ at 2.1 Å", "RuAl ends, before relaxing and in one cell of its face, in Ru, Al at 1.5 Å, Ru at 3.0 Å"], "other_endings": [], "bonding": "shortest distance across 2.08 Å (Ru–N, the film's atom first); contacts within 1.17 times their covalent radii and 0.7 Å of both atoms' shortest: Ru–N 10.7 per nm² at 2.08 Å, Ru–Ta 8.5 per nm² at 2.76 Å, Al–Ta 8.5 per nm² at 3.23 Å", "structure": {"cell_A": [[6.849, 0.0, 0.0], [0.0, 6.849, 0.0], [0.0, 0.0, 35.84]], "symbols": "Ta Ta Ta Ta N N N N N Ta Ta Ta Ta N N N N N Ta Ta Ta Ta N N N N N Ta Ta Ta Ta N N N N N Ta Ta Ta Ta N N N N N Ta Ta Ta Ta N N N N N Al Ru Al Ru Al Ru Al Ru Al Ru Al Ru Al Ru Al Ru Al Ru Al Ru Al Ru Al Ru Al Ru Al Ru Al Ru Al Ru Al Ru Al Ru Al Ru Al Ru", "substrate_atoms": 54, "positions_from_the_learned_potential_A": [[1.39, 4.2, 6.89], [5.46, 2.64, 6.88], [2.64, 1.39, 6.88], [4.21, 5.46, 6.88], [3.42, 3.42, 6.55], [6.18, 4.69, 6.65], [0.68, 2.15, 6.65], [2.16, 6.17, 6.65], [4.69, 0.67, 6.65], [4.91, 0.68, 8.85], [1.93, 6.16, 8.85], [6.17, 4.91, 8.85], [0.68, 1.93, 8.85], [6.85, 6.84, 8.92], [2.79, 1.37, 8.86], [4.06, 5.47, 8.86], [5.47, 2.79, 8.86], [1.37, 4.06, 8.86], [1.48, 4.15, 10.99], [5.36, 2.69, 10.99], [2.69, 1.48, 10.99], [4.15, 5.36, 10.99], [3.42, 3.42, 11.01], [6.21, 4.72, 11.0], [0.64, 2.13, 11.0], [2.12, 6.22, 11.0], [4.72, 0.63, 11.0], [4.92, 0.71, 13.13], [1.93, 6.14, 13.13], [6.14, 4.92, 13.13], [0.7, 1.93, 13.13], [0.0, 6.85, 13.14], [2.79, 1.32, 13.1], [4.06, 5.54, 13.1], [5.53, 2.8, 13.1], [1.32, 4.06, 13.1], [1.47, 4.14, 15.22], [5.38, 2.71, 15.22], [2.71, 1.47, 15.22], [4.13, 5.38, 15.22], [3.42, 3.42, 15.16], [6.18, 4.73, 15.29], [0.67, 2.13, 15.3], [2.12, 6.19, 15.3], [4.72, 0.67, 15.3], [4.81, 0.75, 17.56], [2.03, 6.11, 17.56], [6.1, 4.82, 17.56], [0.75, 2.04, 17.56], [0.0, 0.0, 17.28], [2.74, 1.32, 17.26], [4.12, 5.54, 17.26], [5.54, 2.74, 17.27], [1.31, 4.12, 17.26], [6.16, 4.8, 29.29], [6.85, 0.0, 28.1], [6.17, 4.8, 26.53], [0.0, 0.0, 25.13], [6.17, 4.79, 23.67], [0.0, 0.0, 22.22], [6.17, 4.79, 20.81], [6.85, 0.0, 19.34], [0.68, 2.06, 29.29], [1.37, 4.11, 28.1], [0.69, 2.06, 26.53], [1.37, 4.11, 25.13], [0.68, 2.06, 23.67], [1.38, 4.12, 22.22], [0.68, 2.07, 20.81], [1.36, 4.12, 19.31], [3.42, 3.43, 29.29], [4.11, 5.48, 28.1], [3.43, 3.43, 26.53], [4.11, 5.48, 25.13], [3.43, 3.43, 23.67], [4.11, 5.48, 22.22], [3.43, 3.43, 20.79], [4.11, 5.5, 19.31], [4.79, 0.69, 29.29], [5.48, 2.74, 28.1], [4.8, 0.69, 26.53], [5.48, 2.74, 25.13], [4.79, 0.69, 23.67], [5.47, 2.74, 22.22], [4.78, 0.68, 20.81], [5.49, 2.74, 19.31], [2.05, 6.17, 29.29], [2.74, 1.37, 28.1], [2.06, 6.17, 26.53], [2.74, 1.37, 25.13], [2.06, 6.17, 23.67], [2.74, 1.38, 22.22], [2.07, 6.18, 20.81], [2.74, 1.36, 19.31]], "relaxed_positions_A": [[1.39, 4.2, 6.89], [5.46, 2.64, 6.88], [2.64, 1.39, 6.88], [4.21, 5.46, 6.88], [3.42, 3.42, 6.55], [6.18, 4.69, 6.65], [0.68, 2.15, 6.65], [2.16, 6.17, 6.65], [4.69, 0.67, 6.65], [4.91, 0.68, 8.85], [1.93, 6.16, 8.85], [6.17, 4.91, 8.85], [0.68, 1.93, 8.85], [6.85, 6.84, 8.92], [2.79, 1.37, 8.86], [4.06, 5.47, 8.86], [5.47, 2.79, 8.86], [1.37, 4.06, 8.86], [1.48, 4.15, 10.99], [5.36, 2.69, 10.99], [2.69, 1.48, 10.99], [4.15, 5.36, 10.99], [3.42, 3.42, 11.01], [6.21, 4.72, 11.0], [0.64, 2.13, 11.0], [2.12, 6.22, 11.0], [4.72, 0.63, 11.0], [4.91, 0.73, 13.17], [1.94, 6.12, 13.17], [6.12, 4.91, 13.17], [0.73, 1.94, 13.17], [-0.0, 6.85, 13.13], [2.8, 1.32, 13.09], [4.05, 5.53, 13.09], [5.53, 2.8, 13.09], [1.32, 4.05, 13.09], [1.45, 4.15, 15.21], [5.39, 2.7, 15.21], [2.7, 1.45, 15.21], [4.15, 5.39, 15.21], [3.42, 3.42, 15.24], [6.2, 4.73, 15.34], [0.65, 2.11, 15.34], [2.11, 6.2, 15.34], [4.73, 0.65, 15.34], [4.81, 0.76, 17.58], [2.04, 6.09, 17.58], [6.09, 4.81, 17.58], [0.76, 2.04, 17.58], [-0.0, -0.0, 17.3], [2.72, 1.27, 17.29], [4.12, 5.58, 17.29], [5.58, 2.72, 17.29], [1.27, 4.12, 17.29], [6.16, 4.8, 29.33], [6.85, -0.0, 28.14], [6.16, 4.8, 26.58], [-0.0, 0.0, 25.17], [6.17, 4.78, 23.71], [-0.0, 0.0, 22.27], [6.17, 4.79, 20.81], [6.85, 0.0, 19.38], [0.68, 2.06, 29.33], [1.37, 4.11, 28.14], [0.68, 2.06, 26.58], [1.37, 4.11, 25.17], [0.68, 2.07, 23.71], [1.39, 4.12, 22.24], [0.67, 2.06, 20.81], [1.34, 4.11, 19.36], [3.42, 3.43, 29.33], [4.11, 5.48, 28.14], [3.42, 3.43, 26.58], [4.11, 5.48, 25.17], [3.42, 3.42, 23.73], [4.11, 5.46, 22.24], [3.42, 3.42, 20.76], [4.11, 5.51, 19.36], [4.79, 0.69, 29.33], [5.48, 2.74, 28.14], [4.79, 0.69, 26.58], [5.48, 2.74, 25.17], [4.78, 0.68, 23.71], [5.46, 2.74, 22.24], [4.79, 0.67, 20.81], [5.51, 2.74, 19.36], [2.05, 6.17, 29.33], [2.74, 1.37, 28.14], [2.05, 6.16, 26.58], [2.74, 1.37, 25.17], [2.07, 6.17, 23.71], [2.73, 1.39, 22.24], [2.06, 6.18, 20.81], [2.74, 1.34, 19.36]], "largest_force_eV_per_A": 0.035}, "run_times": ["structure search with the learned potential PET-MAD and D3 (94 atoms): 182 s on 16 vCPUs (AMD EPYC).", "r²SCAN+rVV10 relaxation of a slab in our DFT code, 3 runs (40 to 94 atoms): 51 to 153 s each on 16 vCPUs (AMD EPYC).", "r²SCAN+rVV10 single point of a slab in our DFT code, 3 runs (40 to 94 atoms): 52 to 168 s each on 16 vCPUs (AMD EPYC)."]}